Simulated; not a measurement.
{"formula": "ZnBeS2", "space_group": "Pna2_1", "property": "Seebeck coefficient against doping and temperature", "of": {"carriers": "holes"}, "method": {"name": "Boltzmann equation at a constant relaxation time, on HSE06's bands with spin–orbit coupling, as our own script fitted them to its levels and r²SCAN's", "program": "The DFT code and BoltzTraP2 26.3.1", "known_error": "In our only tests with gaps over 1 eV in r²SCAN, on three oxides and TiCoSb, whose gaps reach 2.2 eV, it fell short of all 14 measured coefficients, typically by a third."}, "notes": ["BoltzTraP2 interpolated the bands from 439 k-points that symmetry leaves distinct, and misses further points near the edges by about 2 meV.", "Each mass is that of one parabolic band with as many holes and the same conductivity or Seebeck coefficient.", "The values without an axis are for grains of all orientations side by side.", "While one sign of carrier conducts, the coefficient depends on how the relaxation time changes with energy, and not on its length. The second set of values has scattering in proportion to the density of states, which in doped crystals missed measurements by more, nearly always falling short, and sometimes had the wrong sign.", "Doping only moves the Fermi level in the static crystal's bands, which is crude at 10²¹ per cm³. Phonon drag and polarons are left out, and whether the crystal can be so doped or so heated isn't calculated.", "The remaining notes are on the crystal's structure and ground state.", "The gap in r²SCAN is typically 20 to 30% too narrow, by our tests."], "caution": "Some of these results are doubtful; see the notes after them.", "values": {"net_doping_per_cm3": [1e+18, 1e+19, 1e+20, 1e+21], "seebeck_coefficient_microvolt_per_K": {"300 K": [526, 334, 173, 56], "600 K": [648, 451, 261, 107], "900 K": [711, 513, 319, 146]}, "seebeck_coefficient_with_scattering_by_density_of_states_microvolt_per_K": {"300 K": [423, 234, 106, 25], "600 K": [560, 364, 187, 59], "900 K": [630, 433, 243, 89]}, "seebeck_coefficient_by_axis_microvolt_per_K": {"a": {"300 K": [515, 324, 167, 52], "600 K": [638, 441, 252, 100], "900 K": [701, 503, 309, 140]}, "b": {"300 K": [529, 337, 175, 55], "600 K": [649, 452, 261, 104], "900 K": [709, 511, 316, 141]}, "c": {"300 K": [541, 348, 180, 64], "600 K": [662, 465, 274, 117], "900 K": [726, 528, 333, 157]}}, "conductivity_over_relaxation_time_1e18_per_ohm_m_s": {"300 K": [0.027, 0.26, 2.5, 25], "600 K": [0.026, 0.26, 2.5, 25], "900 K": [0.025, 0.25, 2.5, 24]}, "conductivity_over_relaxation_time_by_axis_1e18_per_ohm_m_s": {"a": {"300 K": [0.033, 0.33, 3.0, 26], "600 K": [0.029, 0.29, 2.9, 26], "900 K": [0.028, 0.27, 2.7, 25]}, "b": {"300 K": [0.027, 0.27, 2.6, 26], "600 K": [0.027, 0.27, 2.7, 26], "900 K": [0.026, 0.26, 2.6, 25]}, "c": {"300 K": [0.019, 0.19, 1.9, 23], "600 K": [0.021, 0.21, 2.1, 23], "900 K": [0.022, 0.22, 2.2, 23]}}, "fermi_level_below_the_valence_band_top_eV": {"300 K": [-0.08, -0.02, 0.05, 0.23], "600 K": [-0.24, -0.12, 0.01, 0.22], "900 K": [-0.42, -0.24, -0.05, 0.19]}, "conductivity_mass_in_electron_masses": {"300 K": [1.1, 1.1, 1.1, 1.1], "600 K": [1.1, 1.1, 1.1, 1.1], "900 K": [1.1, 1.1, 1.1, 1.2]}, "seebeck_mass_in_electron_masses": {"300 K": [1.3, 1.3, 1.6, 1.9], "600 K": [1.7, 1.7, 1.7, 2.0], "900 K": [1.8, 1.8, 1.8, 2.0]}, "highest_power_factor_over_relaxation_time_1e10_W_per_m_K2_s": {"300 K": 8.7, "600 K": 29, "900 K": 52}, "doping_at_that_power_factor_per_cm3": {"300 K": 2e+20, "600 K": 1e+21, "900 K": 1e+21}, "seebeck_coefficient_at_that_power_factor_microvolt_per_K": {"300 K": 119, "600 K": 107, "900 K": 146}, "gap_of_these_bands_eV": 4.63}, "structure": {"cell": {"a": 6.238, "b": 7.251, "c": 5.95}, "sites": [["Zn", "4a", 0.0877, 0.1239, 0], ["Be", "4a", 0.077, 0.6255, 0.0015], ["S", "4a", 0.0669, 0.6096, 0.6447], ["S", "4a", 0.0988, 0.1404, 0.6093]], "relaxed_in": "r²SCAN", "starting_structure": "a calculated one from the Alexandria database"}, "ground_state": {"method": "r²SCAN", "program": "dft", "energy_above_hull_meV_per_atom": 14, "magnetic_order": "none"}, "notes_on_the_results": {"notes": ["The bands are r²SCAN's, corrected by a fit to HSE06's own levels at 50 k-points. Near the edges the fit misses a point that is left out of it by about 10 meV, on average.", "The bands have a gap of 4.63 eV, against a gap of 4.01 eV in r²SCAN with spin–orbit coupling.", "Within 0.3 eV of their top, the valence bands have maxima at Γ (one valley), at Γ (one valley, 0.04 eV lower) and at Γ (one valley, 0.17 eV lower).", "The highest power factor is sought among the dopings of 10¹⁷ to 10²¹ per cm³ that give the coefficient the carriers' own sign, and leave the Fermi level within 0.5 eV of the gap. At 600 and 900 K it is still rising at one of those limits."]}, "run_times": {"this_property": ["r²SCAN+SOC single point with band energies, 9 runs (16 atoms, 36 k-points): from 9 s (bands at 8 k-points) to 57 s (bands at 125 k-points) on 16 vCPUs (AMD EPYC), summing to 4.2 min.", "Gaussian-process model of a hybrid's correction to the bands, 4 runs: 4 to 5 s each on 4 vCPUs (AMD EPYC), summing to 17 s.", "HSE06+SOC single point with band energies, 3 runs (16 atoms, 3×3×3 k-mesh, light settings): from 2.5 min (bands at 12 k-points) to 4.0 min (bands at 18 k-points) on 16 vCPUs (AMD EPYC), summing to 9.6 min.", "BoltzTraP2, band interpolation and Boltzmann transport (16 atoms, 28 bands, 439 irreducible k-points): 22 s on 4 vCPUs (AMD EPYC).", "BoltzTraP2, band interpolation and search for valleys (16 atoms, 28 bands, 439 irreducible k-points): 15 s on 4 vCPUs (AMD EPYC).", "Together these used 3.7 vCPU-hours."]}}